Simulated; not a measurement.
{"formula": "Si2SeS3", "space_group": "Cm", "property": "band gap", "method": {"name": "HSE06, without phonons or spin–orbit coupling, but for the values that name the coupling", "program": "dft", "known_error": "In our tests on 150 semiconductors to which it gave 1 to 4 eV, HSE06 missed the measured gap by 0.3 eV on average, and was up to about 1 eV too narrow in ionic ones."}, "notes": ["HSE06's band edges were sought on its k-mesh, at points where the ground state's bands lie at or near their edges, and where its own levels pointed to a narrower gap. So a place that symmetry doesn't fix is usually taken from those bands, and is only rough.", "Coordinates of k are in the reciprocal axes of the conventional cell."], "structure": {"cell": {"a": 11.173, "b": 5.597, "c": 5.618, "beta": 119.97}, "sites": [["Si", "4b", 0, 0.2472, 0], ["Se", "2a", 0.3722, 0, 0.6461], ["S", "2a", 0.1181, 0, 0.9115], ["S", "2a", 0.6164, 0, 0.3186], ["S", "2a", 0.8865, 0, 0.1012]], "relaxed_in": "r²SCAN+rVV10", "starting_structure": "a calculated one from the Open Quantum Materials Database"}, "values": {"band_gap_eV": 3.49, "gap_type": "indirect", "valence_top_at": "near k = (0.47, 0, −0.56)", "conduction_bottom_at": "near k = (1, 0.14, 0)", "least_direct_gap_eV": 3.8, "least_direct_gap_at": "zone-boundary point k = (1, 0, 0)", "band_gap_with_spin_orbit_eV": 3.48}, "ground_state": {"method": "r²SCAN+rVV10", "program": "dft", "energy_above_hull_meV_per_atom": 13, "band_gap_eV": 2.79, "magnetic_order": "none"}, "notes_on_the_results": {"notes": ["The gap with spin–orbit coupling is HSE06's, less the 0.01 eV that the coupling takes from the gap in r²SCAN on this structure."]}, "run_times": {"this_property": ["HSE06 single point with band energies (6 atoms, 4×4×4 k-mesh, bands at 2 k-points): 31 s on 16 vCPUs (AMD EPYC).", "r²SCAN single point, 2 runs (6 atoms): 3 s (4×4×4 k-mesh) and 12 s (245 k-points) on 4 vCPUs.", "r²SCAN single point with band energies, 3 runs (6 atoms, 4×4×4 k-mesh): from 6 s (bands at 10 k-points) to 15 s (bands at 132 k-points) on 4 vCPUs (Intel Xeon), summing to 30 s.", "r²SCAN+SOC single point with band energies (6 atoms, 4×4×4 k-mesh, with a search for the band edges): 87 s on 16 vCPUs (Intel Xeon).", "Together these used 34 vCPU-minutes.", "Of these, the runs added for a study of the band edges with spin–orbit coupling used 26 vCPU-minutes."]}}